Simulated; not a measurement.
{"material": "amorphous SiO₂/largely crystalline HfO₂ with an oxide layer of 75% Zr and 25% B", "family": "dipole layers between amorphous silica and largely crystalline hafnia", "design": {"dopant": "B", "codopant": "Zr", "share": 75}, "added_cations_1e14_per_cm2": {"B": 1.81, "Zr": 5.44}, "method": "Learned potentials made this structure. NEP89 quenched the two films, and PET-MAD relaxed them, and then, with every mass set to 25 u, melted the middle of the stack at 5000 K, held it at 3200 K for 4.5 ps, cooled it to 1400 K in 9 ps and then to 100 K, and relaxed it. r²SCAN at 500 eV (PAW, Γ point, dipole correction) then relaxed it for up to 12 steps, towards 0.12 eV/Å. Atoms tagged 0 stayed where the potentials put them, and those tagged 2 moved as one body. The undoped stacks' and crystalline oxides' values were calculated beforehand in the DFT code, with the same PAW files. A threshold shift is the vacuum step of a blank, which is the same stack with a layer of HfO₂, less this stack's.", "check_against_measurements": "This method missed its check: for six elements, differences between mean shifts were 0.32 V off, where 0.25 was allowed and predicting no change gives 0.44. That supports a large change's direction, and not its size. The other quantities are unchecked. No measured shift was compared for B. No measured shift was compared for Zr.", "limits": "There is no silicon channel, gate metal or fixed charge, and the layer was put at the interface by hand. The potentials have no explicit long-range electrostatics. PET-MAD's energies favour large dipoles more than r²SCAN's do, so it probably exaggerates differences between layers. The slab's free faces can set its gap. The melt's height is fixed by an assumed volume for each oxide, which the added thickness mostly repeats.", "note": "This is one small glass. Its step scatters from glass to glass by 0.6 to 1.2 V, depending on the layer, so only the mean of many is a prediction. A state's shares are as the DFT code divides it among the atoms, and another division would give other shares.", "zero_of_the_shifts": "The blank only adds HfO₂ to HfO₂, which should shift nothing, yet its vacuum step lies 0.26 ± 0.05 V from that of the stack with no layer, for an unknown cause. So the zero of these shifts is unsure by about that much, and those from the blank were mostly more negative than the measured ones. This layer's mean shift is negative from the blank and positive from the stack with no layer, so the calculation doesn't show which way it moves a threshold.", "threshold_shift_of_all_cells_V": {"mean": -0.106, "standard_error": 0.074, "cells": 128, "mean_from_the_stack_with_no_layer": 0.158}, "r2SCAN": {"vacuum_step_hafnia_less_silica_eV": -2.954, "slab_gap_eV": 3.638, "highest_filled_state_shares": {"O": 0.97, "Si": 0.03, "Hf": 0.0, "Zr": 0.0, "B": 0.0}, "lowest_empty_state_shares": {"O": 0.4, "Si": 0.0, "Hf": 0.5, "Zr": 0.1, "B": 0.0}, "threshold_shift_V": 2.187, "largest_force_left_eV_per_angstrom": 0.078, "dopants": {"B": {"effective_coordination_number": 2.47, "oxygen_bond_angstrom": 1.313, "share_of_its_oxygens_on_Si": 0.0, "share_of_its_oxygens_on_Hf": 0.4}, "Zr": {"effective_coordination_number": 4.62, "oxygen_bond_angstrom": 2.05, "share_of_its_oxygens_on_Si": 0.46, "share_of_its_oxygens_on_Hf": 0.33}}, "Si_O_Si_bridges": 42, "oxygens_on_one_Si": 12, "O_O_bonds": 0}, "structure_from_the_learned_potentials": {"cell_angstrom": [10.5, 10.5, 29.0], "elements": "O Si Si O O Si Si O O Si O O O O O O Si Si O O O O O Si O O O O O Si O O Si Si Si O O O O O Si O Si O O Si O Si O O O O O O Si Si Si O Si O Si O O O O O Si Si Si O O O O O Hf O O O O O Hf O Hf O Hf O O O O Hf O O O O O Hf O Hf Hf O Hf O O Hf Hf O O O O Hf O O Hf O O Hf Hf O Hf Hf O Hf Hf O O O Hf O O O O Hf O Hf O O Hf Hf O O O O O O O O Zr Zr O O Zr O O O O Zr Zr O B O O Zr O O O O B", "tags": "10001001011011011111001100001111101001110010110010011001110010110010011122221221212122121122222112222121121211221221121211111121211221122211111111111111111111111111111", "positions_angstrom": [[2.064, 2.084, 10.858], [0.858, 0.258, 6.492], [0.683, 7.931, 6.144], [0.767, 7.976, 7.774], [7.011, 3.0, 12.59], [5.648, 7.048, 6.398], [1.409, 3.101, 6.557], [5.15, 3.197, 14.492], [6.904, 7.275, 5.346], [0.828, 1.108, 15.203], [8.016, 9.942, 11.496], [8.52, 2.298, 8.019], [10.456, 0.994, 16.539], [2.334, 1.68, 15.414], [2.857, 6.079, 7.864], [0.919, 10.162, 14.462], [2.568, 8.297, 11.173], [5.638, 2.408, 13.185], [9.124, 7.59, 11.118], [1.99, 9.317, 10.07], [10.346, 3.455, 6.299], [1.143, 9.414, 5.61], [0.037, 2.248, 14.37], [9.344, 9.209, 11.027], [4.306, 6.373, 5.742], [8.108, 4.556, 6.798], [7.948, 8.412, 7.431], [8.141, 2.042, 5.546], [6.734, 1.493, 10.0], [7.703, 2.624, 9.406], [7.869, 5.306, 11.612], [2.088, 6.941, 10.412], [5.034, 6.815, 11.396], [8.178, 8.204, 5.81], [3.71, 1.819, 10.954], [1.36, 10.481, 8.015], [1.685, 6.778, 5.616], [3.94, 2.578, 9.492], [6.246, 9.364, 9.375], [10.455, 9.759, 12.056], [8.206, 0.493, 6.1], [6.148, 6.028, 7.547], [8.257, 3.798, 11.96], [6.993, 0.261, 7.195], [9.908, 4.703, 15.599], [0.633, 9.057, 13.316], [1.627, 2.932, 8.144], [8.802, 3.104, 6.623], [9.93, 9.443, 9.529], [5.395, 8.51, 7.128], [6.852, 3.969, 9.049], [8.748, 3.031, 10.616], [4.418, 5.895, 10.185], [9.749, 0.4, 6.614], [2.838, 5.842, 6.27], [2.36, 3.031, 9.54], [7.962, 6.585, 10.657], [6.52, 7.27, 10.948], [6.639, 9.308, 7.863], [1.596, 1.596, 5.924], [9.484, 3.43, 14.613], [2.412, 4.269, 5.984], [4.186, 8.221, 11.354], [4.445, 2.668, 12.122], [9.667, 7.594, 5.62], [8.064, 9.692, 5.105], [2.92, 5.885, 9.515], [0.899, 9.18, 8.865], [7.376, 5.182, 8.115], [8.24, 6.13, 9.118], [9.361, 4.026, 13.117], [2.146, 4.557, 9.943], [4.629, 6.544, 22.084], [4.299, 8.293, 23.895], [3.151, 10.044, 23.469], [7.108, 4.794, 23.848], [0.599, 6.539, 18.339], [9.552, 8.297, 23.892], [7.151, 10.047, 21.889], [0.875, 3.099, 18.278], [0.487, 1.294, 22.362], [4.957, 1.179, 16.36], [5.744, 4.793, 22.37], [6.327, 3.343, 18.117], [3.154, 3.043, 23.466], [1.856, 4.799, 23.845], [3.582, 10.026, 18.21], [7.157, 6.538, 21.887], [3.338, 1.333, 19.92], [7.378, 10.017, 19.759], [4.627, 3.044, 22.076], [4.625, 10.047, 22.084], [9.878, 6.547, 22.079], [1.854, 1.294, 23.835], [9.552, 4.799, 23.895], [2.25, 10.042, 19.809], [3.312, 8.259, 19.957], [8.407, 6.544, 23.472], [5.742, 1.296, 22.373], [9.55, 1.29, 23.89], [8.405, 3.045, 23.477], [5.049, 8.33, 16.226], [1.901, 3.048, 21.882], [2.222, 3.038, 19.783], [4.794, 4.917, 18.452], [7.157, 3.044, 21.89], [6.05, 1.326, 20.113], [9.877, 3.048, 22.086], [0.808, 1.345, 20.203], [10.132, 1.366, 18.447], [9.871, 10.044, 22.074], [7.11, 8.294, 23.84], [10.053, 4.704, 18.613], [1.901, 10.041, 21.882], [1.906, 6.544, 21.882], [7.475, 3.009, 19.774], [7.391, 6.455, 19.789], [4.296, 1.298, 23.894], [4.748, 8.268, 18.394], [3.154, 6.543, 23.47], [3.307, 4.771, 19.913], [4.783, 1.138, 18.416], [2.182, 6.532, 19.751], [4.993, 6.252, 12.936], [0.803, 4.791, 20.248], [0.793, 9.991, 18.438], [0.492, 4.798, 22.368], [6.036, 8.325, 20.216], [1.858, 8.296, 23.839], [8.844, 3.077, 18.118], [0.815, 8.247, 20.276], [8.405, 10.043, 23.471], [7.108, 1.298, 23.85], [10.176, 8.351, 18.592], [8.557, 8.181, 19.747], [4.298, 4.79, 23.889], [0.491, 8.298, 22.364], [5.74, 8.295, 22.37], [9.338, 8.36, 16.603], [5.386, 4.988, 16.383], [6.021, 4.792, 20.205], [8.616, 4.77, 20.08], [8.509, 5.803, 17.74], [3.733, 3.043, 17.986], [2.624, 4.67, 15.667], [3.512, 6.549, 18.127], [9.54, 6.744, 15.296], [6.172, 10.395, 10.995], [6.054, 6.602, 18.348], [6.151, 8.566, 13.938], [7.381, 4.418, 16.557], [4.196, 0.326, 11.103], [8.762, 10.07, 18.028], [8.572, 1.239, 19.883], [10.115, 7.892, 13.865], [5.661, 6.88, 14.742], [3.799, 2.883, 15.861], [2.002, 8.412, 12.7], [1.898, 5.69, 15.674], [5.846, 0.803, 13.504], [1.194, 6.73, 15.646], [5.91, 10.082, 15.219], [6.102, 9.993, 18.234], [8.042, 3.05, 15.278], [7.543, 6.164, 15.137], [7.782, 10.042, 15.822], [8.604, 9.553, 16.739]]}, "structure_after_r2SCAN": {"cell_angstrom": [10.5, 10.5, 29.0], "elements": "O Si Si O O Si Si O O Si O O O O O O Si Si O O O O O Si O O O O O Si O O Si Si Si O O O O O Si O Si O O Si O Si O O O O O O Si Si Si O Si O Si O O O O O Si Si Si O O O O O Hf O O O O O Hf O Hf O Hf O O O O Hf O O O O O Hf O Hf Hf O Hf O O Hf Hf O O O O Hf O O Hf O O Hf Hf O Hf Hf O Hf Hf O O O Hf O O O O Hf O Hf O O Hf Hf O O O O O O O O Zr Zr O O Zr O O O O Zr Zr O B O O Zr O O O O B", "tags": "10001001011011011111001100001111101001110010110010011001110010110010011122221221212122121122222112222121121211221221121211111121211221122211111111111111111111111111111", "positions_angstrom": [[2.162, 2.012, 10.851], [0.858, 0.258, 6.492], [0.683, 7.931, 6.144], [0.767, 7.976, 7.774], [7.227, 3.002, 12.492], [5.648, 7.048, 6.398], [1.409, 3.101, 6.557], [5.436, 3.18, 14.331], [6.904, 7.275, 5.346], [1.329, 1.044, 15.048], [8.093, 9.891, 11.546], [8.52, 2.298, 8.019], [10.998, 1.04, 16.411], [2.862, 1.536, 15.261], [2.857, 6.079, 7.864], [1.295, 10.063, 14.405], [2.725, 8.234, 11.081], [5.866, 2.356, 13.024], [9.278, 7.572, 11.1], [2.059, 9.229, 10.013], [10.346, 3.455, 6.299], [1.143, 9.414, 5.61], [0.572, 2.157, 14.157], [9.434, 9.196, 11.066], [4.306, 6.373, 5.742], [8.108, 4.556, 6.798], [7.948, 8.412, 7.431], [8.141, 2.042, 5.546], [6.784, 1.488, 10.033], [7.716, 2.625, 9.382], [8.137, 5.297, 11.629], [2.229, 6.845, 10.418], [5.205, 6.751, 11.335], [8.178, 8.204, 5.81], [3.792, 1.691, 10.899], [1.36, 10.481, 8.015], [1.685, 6.778, 5.616], [3.99, 2.371, 9.396], [6.308, 9.326, 9.391], [10.55, 9.735, 12.106], [8.206, 0.493, 6.1], [6.148, 6.028, 7.547], [8.488, 3.758, 11.852], [6.993, 0.261, 7.195], [10.32, 4.525, 15.388], [0.865, 9.007, 13.26], [1.627, 2.932, 8.144], [8.802, 3.104, 6.623], [9.972, 9.492, 9.569], [5.395, 8.51, 7.128], [6.852, 3.969, 9.049], [8.87, 3.018, 10.48], [4.561, 5.826, 10.149], [9.749, 0.4, 6.614], [2.838, 5.842, 6.27], [2.444, 2.926, 9.498], [8.139, 6.546, 10.623], [6.684, 7.197, 10.886], [6.639, 9.308, 7.863], [1.596, 1.596, 5.924], [9.934, 3.259, 14.386], [2.412, 4.269, 5.984], [4.345, 8.141, 11.282], [4.64, 2.557, 11.996], [9.667, 7.594, 5.62], [8.064, 9.692, 5.105], [3.046, 5.811, 9.489], [0.899, 9.18, 8.865], [7.376, 5.182, 8.115], [8.334, 6.08, 9.082], [9.699, 3.813, 12.906], [2.364, 4.451, 9.95], [5.437, 6.516, 21.952], [5.107, 8.265, 23.763], [3.958, 10.016, 23.337], [7.916, 4.766, 23.716], [1.326, 6.526, 18.212], [10.36, 8.268, 23.76], [7.958, 10.019, 21.757], [1.587, 3.069, 18.152], [1.295, 1.266, 22.23], [5.57, 1.131, 16.259], [6.551, 4.765, 22.238], [7.007, 3.234, 18.02], [3.961, 3.015, 23.334], [2.664, 4.771, 23.713], [4.312, 10.003, 18.099], [7.964, 6.51, 21.755], [4.104, 1.298, 19.827], [8.133, 9.996, 19.624], [5.434, 3.016, 21.944], [5.433, 10.018, 21.952], [10.686, 6.519, 21.947], [2.662, 1.266, 23.703], [10.359, 4.771, 23.763], [2.988, 10.02, 19.664], [4.068, 8.228, 19.835], [9.214, 6.516, 23.34], [6.55, 1.268, 22.241], [10.357, 1.262, 23.758], [9.213, 3.017, 23.345], [5.681, 8.3, 16.128], [2.709, 3.02, 21.75], [2.975, 3.008, 19.638], [5.52, 4.875, 18.321], [7.965, 3.016, 21.758], [6.824, 1.297, 20.007], [10.685, 3.02, 21.954], [1.581, 1.308, 20.072], [10.843, 1.348, 18.327], [10.679, 10.016, 21.942], [7.918, 8.266, 23.708], [10.783, 4.685, 18.463], [2.709, 10.013, 21.75], [2.714, 6.515, 21.75], [8.218, 2.988, 19.641], [8.124, 6.455, 19.651], [5.104, 1.27, 23.762], [5.474, 8.238, 18.272], [3.961, 6.515, 23.338], [4.058, 4.747, 19.803], [5.528, 1.121, 18.322], [2.925, 6.504, 19.613], [5.274, 6.238, 12.909], [1.558, 4.762, 20.105], [1.526, 9.992, 18.268], [1.3, 4.77, 22.236], [6.819, 8.278, 20.092], [2.666, 8.268, 23.707], [9.543, 3.063, 17.988], [1.575, 8.247, 20.127], [9.213, 10.015, 23.339], [7.915, 1.27, 23.718], [10.922, 8.348, 18.427], [9.324, 8.146, 19.593], [5.106, 4.762, 23.757], [1.299, 8.269, 22.232], [6.547, 8.267, 22.238], [9.925, 8.314, 16.526], [6.047, 4.879, 16.291], [6.791, 4.763, 20.069], [9.366, 4.782, 19.912], [9.274, 5.757, 17.482], [4.401, 2.993, 17.92], [3.139, 4.552, 15.718], [4.238, 6.515, 18.006], [9.996, 6.617, 15.286], [6.261, 10.36, 10.998], [6.79, 6.565, 18.205], [6.69, 8.48, 13.824], [8.055, 4.269, 16.404], [4.248, 0.196, 11.132], [9.449, 10.075, 17.901], [9.332, 1.225, 19.778], [10.424, 7.814, 13.858], [6.18, 6.796, 14.628], [4.288, 2.744, 15.797], [2.198, 8.38, 12.607], [2.399, 5.552, 15.579], [6.129, 0.757, 13.376], [1.668, 6.565, 15.47], [6.493, 10.02, 15.069], [6.819, 9.964, 18.14], [8.522, 2.844, 15.12], [8.053, 6.037, 15.005], [8.365, 9.989, 15.725], [9.22, 9.52, 16.629]]}, "run_times": ["melt and quench of 2 cells with the learned potential PET-MAD, 64 runs (167 atoms): 2,121 to 6,222 s each on 4 vCPUs (AMD EPYC, Intel Xeon).", "r²SCAN relaxation, 128 runs (167 atoms): 126 to 1,137 s each on 16 vCPUs (AMD EPYC, Intel Xeon).", "HSE06 single point, 4 runs (167 atoms): 639 to 1,405 s each on 16 vCPUs (AMD EPYC, Intel Xeon)."]}